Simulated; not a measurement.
{"series": "Conductors on both sides of 4 atomic planes of Rh(111)", "what_changes": "the conductor, and with it the match of the lattices", "about": "These values are gathered from the members' own records, and the series may have further members that aren't given here. A pair of members is compared in the methods that have both. The methods disagree on it if two put it in opposite orders, each by more than any stated margin, and it's otherwise too close to tell if one is within that margin. Signs are counted likewise. A percentage is null where the mean size is within the margin. Agreement between methods doesn't show that they're right.", "quantities": [{"quantity": "the specific resistance at 300 K, in fΩ m²", "methods_and_checks": ["Landauer transmission at zero bias between perfect leads, by plane-wave DFT, with every method on one structure. The value is 1/G − (1/G₁ + 1/G₂)/2, where G₁ and G₂ are the ballistic conductances of the two leads alone. This method missed its lab check. On sharp joins of 27 pairs of elemental metals, the main method differed from the resistances measured in cold, mostly sputtered multilayers by a factor of 1.8 on average, with 16 too high, and several off by over threefold. A magnet counted by a quarter of the sum of its two spins' resistances. Without the 4 pairs that mix most in those samples the mean factor was 1.6. Where two pairs' measurements differ by over 75%, it ordered them rightly 83% of the time. Through a layer of h-BN it was many orders of magnitude under the one measurement, whose transferred sheet may not have been in clean contact. We found no usable measurement for a conducting liner, a residue or a compound's join."], "members": [{"member": "Cu(111)", "note": "4:4:4 cells of Cu:Rh:Cu, with their closest rows 0° apart and strains of up to 3.9%.", "r²SCAN": 0.265, "PBEsol": 0.264, "LAK": 0.257}, {"member": "Ir(111)", "note": "4:4:4 cells of Ir:Rh:Ir, with their closest rows 0° apart and strains of up to 0.8%.", "r²SCAN": 0.0557, "PBEsol": 0.0509, "LAK": 0.0661, "PBEsol+SOC": 0.0712}, {"member": "Mo(110)", "note": "5:6:5 cells of Mo:Rh:Mo, with their closest rows 19° apart and strains of up to 2.8%.", "r²SCAN": 1.73, "PBEsol": 1.64, "LAK": 1.85}, {"member": "Ru(0001)", "note": "4:4:4 cells of Ru:Rh:Ru, with their closest rows 0° apart and strains of up to 0.4%. Other forms, in r²SCAN: 0.378 (0.02 J/m² higher).", "r²SCAN": 0.289, "PBEsol": 0.282, "LAK": 0.294}], "agreement": {"margin": 0.02, "all methods": {"on_each_member's_sign": {"agree": 4, "disagree": 0}, "on_each_pair's_order": {"agree": 5, "disagree": 0, "too_close_to_tell": 1}}, "PBEsol against r²SCAN": {"on_each_member's_sign": {"agree": 4, "disagree": 0}, "on_each_pair's_order": {"agree": 5, "disagree": 0, "too_close_to_tell": 1}, "mean_difference": -0.0257, "mean_absolute_difference_as_percent_of_the_mean_size": 4.4, "mean_absolute_difference_in_changes_between_members_as_percent_of_their_mean_size": 5.3}, "LAK against r²SCAN": {"on_each_member's_sign": {"agree": 4, "disagree": 0}, "on_each_pair's_order": {"agree": 6, "disagree": 0}, "mean_difference": 0.0319, "mean_absolute_difference_as_percent_of_the_mean_size": 6.1, "mean_absolute_difference_in_changes_between_members_as_percent_of_their_mean_size": 7.7}}}, {"quantity": "the work of adhesion (the least, where several interfaces were parted), in J/m²", "methods_and_checks": ["Plane-wave DFT, at 0 K, with the other methods as single points. Works of adhesion missed our lab check, on 12 similar pairs, nearly all with Cu. Clean cells at 0 K differed from the measurements, most of which were made hot, by 99% of their size on average (10 too high)."], "members": [{"member": "Cu(111)", "note": "4:4:4 cells of Cu:Rh:Cu, with their closest rows 0° apart and strains of up to 3.9%.", "r²SCAN": 3.64, "PBEsol": 3.87, "RPBE": 2.79}, {"member": "Ir(111)", "note": "4:4:4 cells of Ir:Rh:Ir, with their closest rows 0° apart and strains of up to 0.8%.", "r²SCAN": 4.86, "PBEsol": 5.22, "RPBE": 3.98}, {"member": "Mo(110)", "note": "5:6:5 cells of Mo:Rh:Mo, with their closest rows 19° apart and strains of up to 2.8%.", "r²SCAN": 4.84, "PBEsol": 5.11, "RPBE": 4.07}, {"member": "Ru(0001)", "note": "4:4:4 cells of Ru:Rh:Ru, with their closest rows 0° apart and strains of up to 0.4%.", "r²SCAN": 5.12, "PBEsol": 5.5, "RPBE": 4.24}], "agreement": {"margin": 0.05, "all methods": {"on_each_member's_sign": {"agree": 4, "disagree": 0}, "on_each_pair's_order": {"agree": 5, "disagree": 1}}, "PBEsol against r²SCAN": {"on_each_member's_sign": {"agree": 4, "disagree": 0}, "on_each_pair's_order": {"agree": 5, "disagree": 0, "too_close_to_tell": 1}, "mean_difference": 0.31, "mean_absolute_difference_as_percent_of_the_mean_size": 6.7, "mean_absolute_difference_in_changes_between_members_as_percent_of_their_mean_size": 12.1}, "RPBE against r²SCAN": {"on_each_member's_sign": {"agree": 4, "disagree": 0}, "on_each_pair's_order": {"agree": 5, "disagree": 0, "too_close_to_tell": 1}, "mean_difference": -0.845, "mean_absolute_difference_as_percent_of_the_mean_size": 18.3, "mean_absolute_difference_in_changes_between_members_as_percent_of_their_mean_size": 8.1}}}]}